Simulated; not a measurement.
{"formula": "LiTl(SeO4)2", "space_group": "C2/m", "property": "spin–orbit splittings at the band edges", "method": {"name": "r²SCAN with spin–orbit coupling", "program": "dft", "known_error": "In our tests on 11 semiconductors with no atom heavier than tellurium, r²SCAN's split-off energies were typically 5% under the measured ones (in Carrier and Wei, arXiv:cond-mat/0403409), while its gaps are usually too narrow, and its spin splittings have had only one test against measurement (Sakano et al., arXiv:1205.3005)."}, "notes": ["The bands, and so the gap, were made self-consistent with spin–orbit coupling, with no atom moved.", "The crystal has an inversion, which with time reversal keeps every level twofold, so no band's spins are split.", "Coordinates of k are in the reciprocal axes of the conventional cell.", "The remaining notes are on the crystal's structure and ground state.", "The gap in r²SCAN is typically 20 to 30% too narrow, by our tests."], "structure": {"cell": {"a": 8.347, "b": 5.599, "c": 6.838, "beta": 91.46}, "sites": [["Li", "2a", 0, 0, 0], ["Tl", "2c", 0, 0, 0.5], ["Se", "4i", 0.3522, 0, 0.244], ["O", "4i", 0.2343, 0, 0.0556], ["O", "4i", 0.2633, 0, 0.4592], ["O", "8j", 0.0289, 0.2601, 0.7557]], "relaxed_in": "r²SCAN", "starting_structure": "a calculated one, made by putting other elements into a structure from the Materials Project or the Crystallography Open Database and relaxing it with the learned potential PET-OMat"}, "values": {"r²SCAN_gap_without_the_coupling_eV": 2.05, "r²SCAN_gap_with_the_coupling_eV": 2.06, "valence_top_at": "zone-boundary point k = (1, 0, 0)", "conduction_bottom_at": "Γ", "valence_spin_splitting_meV": 0, "valence_spin_splitting_coefficient_α_eV_Å": 0, "conduction_spin_splitting_meV": 0, "conduction_spin_splitting_coefficient_α_eV_Å": 0}, "ground_state": {"method": "r²SCAN", "program": "dft", "energy_above_hull_meV_per_atom": 0, "magnetic_order": "none"}, "notes_on_the_results": {"notes": ["Without the coupling, neither edge is a threefold level that lies clear of the other bands, so no split-off energy is given."]}, "run_times": {"this_property": ["r²SCAN+SOC single point with band energies (12 atoms, 60 k-points, with a search for the band edges over many further k-points): 15 s on 16 vCPUs (Intel Xeon)."]}}